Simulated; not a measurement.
{"formula": "PtO2", "space_group": "P6_3mc", "property": "point defect", "of": {"defect": "interstitial Li"}, "method": {"name": "DD-RSH-CAM supercell at one k-point, with the atoms held where r²SCAN+rVV10 left them after a search in PBEsol, and corrected for its size", "program": "VASP 6.6.1, with our DFT code for the band gap and the permittivities, and pydefect 0.10.1 for the correction"}, "notes": ["Charges from +1 to −1 were calculated, in a supercell of 72 atoms whose images lie 10.3 Å apart. There, at one mean-value k-point, away from Γ, VASP relaxed nine defect structures with PBEsol, and then, with r²SCAN+rVV10, the best at each charge that the defect held. A relaxation stops, often at its first step in the second functional, once it is predicted to gain under 4 meV more in the first or 8 meV in the second, and that gain is counted. One that runs out of steps may have up to 50 meV left. The size correction (after Kumagai and Oba) uses a static permittivity of 3.7 to 12.9 by axis.", "Only its likeliest places were calculated, so a lower one may have been missed. Only the nearest neighbours are listed, so longer bonds may be left out.", "The remaining notes are on the crystal's structure and ground state.", "In our tests on compounds of Rh, Ir, Pd, Pt or Au with oxygen or a halogen, the gap in r²SCAN+rVV10 was typically 30 to 50% narrower than HSE06's, which may itself be too wide."], "values": {"host_band_gap_eV": 3.58, "stable_charges": [1, 0], "further_charges_may_be_stable": true, "transition_levels": [{"charges": "+1/0", "above_valence_band_eV": 2.84, "below_conduction_band_eV": 0.74}]}, "structure": {"cell": {"a": 3.118, "c": 8.246}, "sites": [["Pt", "2b", "1/3", "2/3", 0], ["O", "2a", 0, 0, 0.1133], ["O", "2b", "1/3", "2/3", 0.387]], "relaxed_in": "r²SCAN+rVV10", "starting_structure": "a calculated one from the Materials Project"}, "ground_state": {"method": "r²SCAN+rVV10", "program": "our DFT code", "energy_above_hull_meV_per_atom": 73, "magnetic_order": "none"}, "notes_on_the_results": {"notes": ["VASP then ran DD-RSH-CAM on two of the defect's structures and on the perfect cell, with the atoms held. Those are the states that were stable in r²SCAN or might become so, and the hybrid hasn't tested any other charge. The valence-band top is the perfect cell's highest level, moved by r²SCAN's step from its k-point to the true top, and the gap of 3.6 eV is DD-RSH-CAM's by our DFT code. These values leave out spin–orbit coupling, which widens the ground state's gap by 0.02 eV. DD-RSH-CAM's share of exact exchange falls from 100% at short range to 13% at long range, which is the inverse of the crystal's electronic permittivity, and is half way between at 0.3 Å. Where a band edge is made of d levels whose shell isn't full, DD-RSH-CAM's gap can be far too wide: by 1 to 3 eV in the monoxides from MnO to NiO (Liu et al., 2020, J. Phys.: Condens. Matter 32, 015502). In our tests it is 0.7 eV too wide in TiO₂, whose shell is empty, and in LiCoO₂, whose cobalt has no moment, it is 6.5 eV where HSE06 gives 4.2.", "As the Fermi level rises through the gap, the defect's charge goes from +1 to 0. (+1/0) lies 2.84 eV above the valence-band top and 0.74 eV below the conduction-band bottom. No negative state was found to be stable in the gap (but no starting structure put a second electron into the first one's distortion).", "Counting from the valence-band top, the study from r²SCAN+rVV10's energies, in HSE06's gap of 3.0 eV, has (+1/0) at 2.60 eV. That puts (+1/0) 0.45 eV below HSE06's conduction-band bottom. That study's energy at a charge of 0 isn't plain r²SCAN's, whose self-interaction tends to spread a carrier. The trapped electron's energy is taken from its orbital, as calculated in the same structure without that carrier.", "At a charge of +1, it has 6 O at 2.06 to 2.20 Å and 1 Pt at 2.38 Å. At a charge of 0, with one unpaired electron and 55% of the atoms' spin on one Pt, it has 6 O at 2.10 to 2.18 Å and 1 Pt at 2.35 Å.", "With self-interaction taken out, the study in r²SCAN traps an electron 0.45 eV from the conduction-band bottom, at a charge of 0. Methods can differ by half an eV or more on such a carrier, even on one structure.", "The remaining notes are on the crystal's structure and ground state.", "The crystal lies 73 meV per atom above another structure of this formula, a measured one (COD 1530633) in space group Pnnm."], "on_the_method": {"known_error": "This sort of defect wasn't checked systematically, but donors' levels deeper than 0.1 eV were 0.4 eV from measured ones on average, and anion vacancies' 0.2 eV."}}, "run_times": {"this_property": ["Our DFT code, r²SCAN DFPT permittivity and Born charges with their ground state (6 atoms, 324 k-points, further k-points of its own for the field's response): 10 s on 4 vCPUs (AMD EPYC).", "Our DFT code, RPA@r²SCAN dielectric matrix at one q-point with its ground state (6 atoms, 9 k-points, 623 empty bands, 150 eV screening cutoff): 12 s on 4 vCPUs (Intel Xeon).", "Our DFT code, DD-RSH-CAM single point (6 atoms, 192 k-points): 18 s on 16 vCPUs (Intel Xeon).", "Our DFT code, DD-RSH-CAM's screened stand-in single point with band energies (6 atoms, 192 k-points, bands at 5 k-points): 38 s on 16 vCPUs (Intel Xeon).", "Our DFT code, r²SCAN single point, 2 runs (6 atoms): 5 s (192 k-points) and 7 s (720 k-points) on 4 vCPUs (AMD EPYC).", "Our DFT code, r²SCAN single point with band energies, 3 runs (6 atoms, 192 k-points): from 6 s (bands at 30 k-points) to 8 s (bands at 89 k-points) on 4 vCPUs (AMD EPYC), summing to 20 s.", "Our DFT code, HSE06 single point with band energies (6 atoms, 192 k-points, bands at 5 k-points): 35 s on 16 vCPUs (Intel Xeon).", "Our DFT code, r²SCAN single point with band energies (6 atoms, 324 k-points, bands at 4 k-points): 9 s on 4 vCPUs (Intel Xeon).", "Our DFT code, r²SCAN DFPT Γ-point phonons, permittivity and Born charges with their ground state (6 atoms, 324 k-points, further k-points of its own for the field's response): 71 s on 4 vCPUs (Intel Xeon).", "pydefect, finite-size charge corrections, 17 runs: 2 to 4 s each on 4 vCPUs, summing to 41 s.", "Its runs, timed or not, include those on the perfect crystal, and the semilocal search for the defect's structures."]}}